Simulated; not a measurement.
{"formula": "Ag2AlSnSe4", "space_group": "I-4", "property": "band gap", "method": {"name": "HSE06, without phonons or spin–orbit coupling", "program": "dft", "known_error": "In our tests HSE06 left no gap in two magnets that are measured to have one of about 1 eV or more."}, "notes": ["The calculation keeps the crystal's symmetry, so it could miss a gap that needs orbitals or charges to order, or atoms to pair."], "caution": "The crystal's structure or ground state is in some doubt; see the notes after the results.", "values": {"band_gap_eV": 0.0, "sizes_of_the_largest_moments_within_atomic_spheres_μB": {"Sn": 0.14, "Se": 0.11}}, "structure": {"cell": {"a": 6.056, "c": 11.731}, "sites": [["Ag", "2a", 0, 0, 0], ["Ag", "2c", 0, 0.5, 0.25], ["Al", "2b", 0, 0, 0.5], ["Sn", "2d", 0, 0.5, 0.75], ["Se", "8g", 0.225, 0.2389, 0.3858]], "relaxed_in": "r²SCAN+rVV10", "starting_structure": "a calculated one from the Alexandria database"}, "ground_state": {"method": "r²SCAN+rVV10", "program": "dft", "energy_above_hull_meV_per_atom": 106, "band_gap_eV": 0.0, "band_gap_with_spin_orbit_eV": 0.0, "magnetic_order": "ferromagnetic", "kind_of_order_is_decided_in_this_method": false}, "notes_on_the_results": {"notes": ["It isn't counted as a half-metal in HSE06: the majority spin has a gap of 1.65 eV, but the Fermi level lies at or beyond its lower edge.", "The remaining notes are on the crystal's structure and ground state.", "The magnetic order is undecided, since no order with opposed spins was tried. DFT often gives a metal weak moments that the real one lacks, so this one's may not be real."]}, "run_times": {"this_property": ["HSE06 single point with band energies (8 atoms, 75 k-points, bands at 7 k-points, spin-polarised): 56 s on 16 vCPUs (AMD EPYC).", "PBEsol+U single point (8 atoms, 16 k-points, spin-polarised): 9 s on 4 vCPUs (AMD EPYC).", "HSE06 single point (8 atoms, 75 k-points, spin-polarised): 61 s on 16 vCPUs (AMD EPYC).", "Together these used 32 vCPU-minutes."]}}